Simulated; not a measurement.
{"formula": "Cu2SbTe", "space_group": "P-6m2", "property": "electric field gradients and quadrupole couplings", "method": {"name": "r²SCAN", "program": "dft", "known_error": "In our tests on 74 crystals, 83 quadrupole couplings of various elements lay typically 10% from the measured ones, and within 25% four times in five, though small ones can be far off."}, "notes": ["The gradients are for atoms at rest. Vzz is the tensor's principal value of largest size. A coupling is the size of eQVzz/h, for the isotope's tabulated quadrupole moment Q (Stone, IAEA, INDC(NDS)-0833, 2021).", "Spin–orbit coupling is left out, which can move the gradients at and beside Sb and Te. In our tests it moved some heavy elements' by next to nothing, and Bi's in Bi₂Se₃ by over half."], "caution": "Some of these results are doubtful; see the notes after them.", "values": {"sites": {"Cu": {"Vzz_1e21_V_per_m2": -1.05, "asymmetry": 0.0, "Vzz_axis": "along c (towards a neighbouring Cu)", "isotope": "63Cu", "quadrupole_coupling_size_MHz": 5.59, "highest_NQR_line_MHz": 2.8}, "Sb": {"Vzz_1e21_V_per_m2": 5.92, "asymmetry": 0.0, "isotope": "121Sb", "quadrupole_coupling_size_MHz": 77.7, "highest_NQR_line_MHz": 23.3}, "Te": {"Vzz_1e21_V_per_m2": 4.79, "asymmetry": 0.0}}}, "structure": {"cell": {"a": 4.185, "c": 5.26}, "sites": [["Cu", "2g", 0, 0, 0.2422], ["Sb", "1c", "1/3", "2/3", 0], ["Te", "1f", "2/3", "1/3", 0.5]], "relaxed_in": "r²SCAN", "starting_structure": "a calculated one from the Alexandria database"}, "ground_state": {"method": "r²SCAN", "program": "dft", "energy_above_hull_meV_per_atom": 103, "magnetic_order": "none"}, "notes_on_the_results": {"notes": ["By Löwdin's projections, Cu's d orbitals hold 9.74 electrons, and dxy + dx²−y² − (dxz + dyz)/2 − dz² is −0.01, with z along the axis of Vzz. These counts move charge from anions to cations, so they compare only between sites with like neighbours, and to about 0.03 electron. A positive imbalance makes Vzz more positive, but uneven p orbitals, which aren't counted, often outweigh it.", "At Sb and Te, a coarser mesh of k-points may change the gradient by up to a quarter, or by 0.04 × 10²¹ V/m² where it is small."]}, "run_times": {"this_property": ["r²SCAN single point with electric field gradients (4 atoms, 15,309 k-points): 22 s on 16 vCPUs (AMD EPYC).", "r²SCAN single point with electric field gradients (4 atoms, 6,400 k-points): 37 s on 4 vCPUs (AMD EPYC).", "r²SCAN single point (4 atoms, 3,328 k-points): 32 s on 4 vCPUs (AMD EPYC).", "Together these used 10 vCPU-minutes."]}}